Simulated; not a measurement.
{"formula": "Rb2CdGeTe4", "space_group": "I-42m", "property": "relaxed structure and formation energy", "method": {"name": "r²SCAN+rVV10", "program": "dft"}, "notes": ["A learned potential took the relaxation's first steps, and DFT finished it. No distortion of lower symmetry was looked for, except any that an order of spins or orbitals brings, so the crystal may be unstable against one.", "The values with spin–orbit coupling rest on a further run, with no atom moved. All the others leave it out.", "The hull is built from a list of measured and predicted phases of these elements, in the same method. Most of those were relaxed by a learned potential and then loosely by DFT, which in a few left the potential's cell as it was.", "The formation energy is relative to bcc Rb, hcp Cd, diamond Ge and trigonal Te.", "Our list of phases has no other structure of this formula, so none was compared.", "Without spin–orbit coupling, a narrow gap in r²SCAN+rVV10 of a compound of Sb, Te, Hg or Tl can be too wide as well as too narrow.", "With spin–orbit coupling a gap in r²SCAN+rVV10 is usually too narrow, so it needn't be nearer the real one than the gap without."], "structure": {"cell": {"a": 8.752, "c": 7.271}, "sites": [["Rb", "4c", 0, 0.5, 0], ["Cd", "2a", 0, 0, 0], ["Ge", "2b", 0, 0, 0.5], ["Te", "8i", 0.1655, 0.1655, 0.2755]], "relaxed_in": "r²SCAN+rVV10", "before_relaxation": {"source": "a calculated one, made by putting other elements into a structure from the Materials Project or the Crystallography Open Database and relaxing it with the learned potential PET-OMat", "space_group": "I-42m", "cell": {"a": 8.993, "c": 7.468}, "sites": [["Rb", "4c", 0, 0.5, 0], ["Cd", "2a", 0, 0, 0], ["Ge", "2b", 0, 0, 0.5], ["Te", "8i", 0.1616, 0.1616, 0.2759]]}}, "values": {"formation_energy_eV_per_atom": -0.735, "energy_above_hull_meV_per_atom": 0, "cohesive_energy_eV_per_atom": 2.87, "band_gap_eV": 0.85, "gap_is_direct": false, "least_direct_gap_eV": 1.06, "density_g_per_cm3": 5.17, "volume_Å3_per_atom": 34.81, "magnetic_order": "none", "formation_energy_with_spin_orbit_eV_per_atom": -0.731, "band_gap_with_spin_orbit_eV": 0.62, "least_direct_gap_with_spin_orbit_eV": 1.03, "dimensions_of_bonding": 3, "is_polar": false, "nearest_neighbours_Å": {"Ge–Te": 2.62, "Cd–Te": 2.87, "Rb–Rb": 3.64}, "neighbours": {"Rb": "2 Rb at 3.64 Å and 8 Te (4 at 3.65 and 4 at 3.83 Å)", "Cd": "4 Te at 2.87 Å [CdTe₄ tetrahedron, angles 91 to 119°]", "Ge": "4 Te at 2.62 Å [GeTe₄ tetrahedron, angles 103 to 113°]", "Te": "1 Ge at 2.62 Å, 1 Cd at 2.87 Å (Ge–Te–Cd 83°) and 4 Rb (2 at 3.65 and 2 at 3.83 Å)"}, "shortest_distances_of_other_pairs_Å": {"Cd–Ge": 3.64}, "lowest_mixture_of_other_formulas": [{"formula": "Rb3GeTe3", "space_group": "C2/c", "share_of_atoms": 0.35, "formation_energy_eV_per_atom": -0.963, "structure_is_by_analogy": true}, {"formula": "Rb2GeTe4", "space_group": "P2_1/c", "share_of_atoms": 0.35, "formation_energy_eV_per_atom": -0.678, "structure_is_by_analogy": true}, {"formula": "CdTe", "space_group": "F-43m", "share_of_atoms": 0.25, "formation_energy_eV_per_atom": -0.517, "structure_is_from": "the Materials Project"}, {"formula": "GeTe", "space_group": "R-3m", "share_of_atoms": 0.05, "formation_energy_eV_per_atom": -0.069, "structure_is_from": "Alexandria"}], "energy_above_that_mixture_meV_per_atom": -28}, "notes_on_the_results": {"notes": ["Through its 4 Te, Cd shares edges with 2 Ge. Through its 4 Te, Ge shares edges with 2 Cd. That count leaves out Rb.", "The relaxed crystal is itself among the listed phases, one from Alexandria.", "No moments survive from a start with parallel spins.", "The band gap is indirect, from a point near k = (0.11, 0.11, 0) to the zone-boundary point k = (1, 0, 0). The least direct gap lies at the zone-boundary point k = (1, 0, 0). Here k is in the reciprocal axes of the conventional cell."], "on_the_method": {"known_error": "On compounds with a large volume per atom in our tests, it missed measured formation enthalpies by 0.06 eV per atom and volumes by 1.7% on average. Its competing phases and elements may have used any of our builds. Put on one zero, their energies agreed within 0.13 meV per atom in nine of ten, but about one magnetic run in fifty ended in another state."}}, "run_times": {"relaxation_and_ground_state": ["r²SCAN+rVV10 single point, 4 runs (8 atoms): from 8 s (45 k-points) to 18 s (144 k-points) on 4 vCPUs (Intel Xeon 6975P-C), summing to 54 s.", "r²SCAN+rVV10 relaxation (8 atoms, 4×4×4 k-mesh, 6 steps): 32 s on 4 vCPUs (Intel Xeon Platinum 8488C).", "r²SCAN+rVV10 single point with band energies, 2 runs (8 atoms, 5×5×5 k-mesh): 17 s (bands at 10 k-points) and 37 s (bands at 60 k-points) on 4 vCPUs (Intel Xeon).", "r²SCAN+rVV10+SOC single point with band energies, 2 runs (8 atoms, 45 k-points): 38 s (bands at 11 k-points) and 54 s (with a search for the band edges over many further k-points) on 4 vCPUs (Intel Xeon 6975P-C).", "Together these used 15 vCPU-minutes."]}}